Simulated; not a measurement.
{"formula": "Tb2Cu(SO4)2(TeO3)2", "space_group": "P-1", "property": "Bader charges", "method": {"name": "r²SCAN+U (U = 3 eV on Cu), with Bader's analysis of the density", "program": "our DFT code", "known_error": "In our tests on ten compounds of lanthanides with 4f in the core, our DFT code's charge on the lanthanide was 0.03 to 0.08 e higher than VASP's, and no other element's differed by more."}, "notes": ["Sites are numbered by element in the order of the structure's list, and are given only where an element's atoms differ by 0.05 e or more.", "A Bader charge is not an oxidation state: in a salt it's usually smaller, and in an alloy it also counts how the atoms share the space.", "Our own script averages the atoms' charges, and gives any maximum of the density on a bond between two like atoms of a non-metal or metalloid to those atoms.", "The values leave out spin–orbit coupling.", "The remaining notes are on the crystal's structure and ground state.", "Tb is calculated as trivalent, with its 4f electrons held in the core, so their moment and levels are left out. Its PAW file is pslibrary's, regenerated with an added f projector that was set by agreement with VASP.", "Tb's filled 4f level can really lie above the anions' bands, and narrow the gap greatly.", "VASP's runs for spin–orbit coupling didn't start from the ground state's filling of the orbitals, and with a U they may have ended in others.", "In our tests on ten oxides and oxychlorides of divalent Cu, the gap in r²SCAN with a U missed measured ones by 0.4 eV on average, and was from 1.0 too narrow to 0.4 too wide.", "The ground state's values with spin–orbit coupling are our DFT code's without it, plus the changes that VASP finds in r²SCAN+U, since our DFT code can't add it with our PAW files that hold 4f electrons in the core.", "r²SCAN+U can choose the wrong magnetic order, or give one to a crystal that really has none."], "structure": {"cell": {"a": 5.177, "b": 7.854, "c": 8.139, "alpha": 62.49, "beta": 74.06, "gamma": 85.32}, "sites": [["Tb", "2i", 0.0674, 0.2501, 0.5203], ["Cu", "1a", 0, 0, 0], ["Te", "2i", 0.4914, 0.7283, 0.153], ["S", "2i", 0.2551, 0.7464, 0.7513], ["O", "2i", 0.1392, 0.7461, 0.9364], ["O", "2i", 0.1456, 0.584, 0.7411], ["O", "2i", 0.177, 0.9206, 0.5934], ["O", "2i", 0.2521, 0.9275, 0.1568], ["O", "2i", 0.2548, 0.5599, 0.3883], ["O", "2i", 0.2723, 0.1869, 0.7565], ["O", "2i", 0.45, 0.2603, 0.2853]], "relaxed_in": "r²SCAN+U (U = 3 eV on Cu)", "starting_structure": "a measured one from the Crystallography Open Database"}, "values": {"mean_charges_e": {"Tb": 2.32, "Cu": 1.27, "Te": 2.43, "S": 4.09, "O": -1.35}, "charges_of_unlike_sites_e": {"O1": -1.42, "O2": -1.42, "O3": -1.43, "O4": -1.24, "O5": -1.28, "O6": -1.25, "O7": -1.44}, "mean_basin_volumes_Å3": {"Tb": 13.6, "Cu": 8.9, "Te": 18.0, "S": 3.5, "O": 14.5}}, "ground_state": {"method": "r²SCAN+U", "program": "our DFT code", "energy_above_hull_meV_per_atom": 0, "magnetic_order_without_4f_moments": "antiferromagnetic"}, "run_times": {"this_property": ["Our DFT code, r²SCAN+U single point with Bader charges (42 atoms, 80 k-points, spin-polarised): 95 s on 16 vCPUs (AMD EPYC)."]}}